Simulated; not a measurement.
{"formula": "GdNi2O4", "space_group": "Fd-3m", "property": "magnetic ground state among collinear orders", "method": {"name": "r²SCAN+U (U = 2.4 eV on Ni)", "program": "dft", "known_error": "On oxides and halides with a U in our tests, it told rightly whether a magnet has a net moment or is an antiferromagnet in 158 of 184, missed measured ordered moments by 0.3 μB on average, and gave an order to 10 of 11 that really have none. Its competing phases and elements may have used one too. Put on one zero, their energies agreed within 0.13 meV per atom in nine of ten, but about one magnetic run in fifty ended in another state."}, "notes": ["The moments are spins alone, and a site's is that within a sphere whose radius is about 0.4 of its atom's shortest bond.", "The polarisation is averaged over about 0.1 eV."], "caution": "Some of these results are doubtful; see the notes after them.", "structure": {"origin_choice": 2, "cell": {"a": 8.724}, "sites": [["Gd", "8a", 0.125, 0.125, 0.125], ["Ni", "16d", 0.5, 0.5, 0.5], ["O", "32e", 0.2673, 0.2673, 0.2673]], "relaxed_in": "r²SCAN+U (U = 2.4 eV on Ni)", "starting_structure": "a calculated one from the Open Quantum Materials Database"}, "values": {"magnetic_order": "ferromagnetic", "kind_of_order_is_decided_in_this_method": true, "net_moment_μB_per_formula_unit": 10.0, "magnetisation_T": 1.4, "site_moments_μB": {"Gd": 6.8, "Ni": 1.49, "O": -0.05}, "spin_polarisation_at_fermi_level_percent": 100, "whole_band_gap_of_the_insulating_spin_eV": 3.97, "list_of_orders": [{"order": "parallel spins", "energy_meV_per_magnetic_atom": 0}, {"order": "spins opposed in none of the Ni–Ni pairs at 3.08 Å, all of the Gd–Gd pairs at 3.78 Å and half of the Gd–Ni pairs at 3.62 Å", "energy_meV_per_magnetic_atom": 10.8}, {"order": "Gd opposed to Ni (spins opposed in none of the Ni–Ni pairs at 3.08 Å, none of the Gd–Gd pairs at 3.78 Å and all of the Gd–Ni pairs at 3.62 Å)", "energy_meV_per_magnetic_atom": 23}]}, "ground_state": {"method": "r²SCAN+U", "program": "dft", "energy_above_hull_meV_per_atom": 192}, "notes_on_the_results": {"notes": ["By their coarse meshes of k-points, the list's energies can be several meV off.", "In a separate calculation of its elastic constants at 0 K, a strain lowered the structure's energy, so it came out mechanically unstable. These values are for it undistorted.", "Another structure of this formula, one built by analogy with a form of GdPd₂O₄, in space group P-1, lies 68 meV per atom below the crystal.", "This is the lowest state found from seven collinear starts. The list's distances and energies, per Gd or Ni atom, are from rougher runs with fewer k-points, on the structure relaxed from parallel spins. With the full k-points, and relaxed only where that promised a gain, the best other state lies 11.6 meV per Gd or Ni atom higher. The list leaves out further states, from +37 up.", "The electrons with a U may settle in several states, and this is the lowest that a search found in this cell.", "It is a half-metal, with its gap in the minority spin.", "The crystal comes out as a metal with its U, which suits insulators: a U favours moments, and an order of charges or orbitals that would open a gap can be missed."]}}